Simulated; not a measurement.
{"formula": "Mn3VO8", "space_group": "Cmc2_1", "property": "lattice thermal conductivity", "of": {"temperature_K": 300}, "method": {"name": "the phonons' Boltzmann equation with three-phonon, four-phonon and isotope scattering but none by spins, and wave-like tunnelling between branches, on forces from r²SCAN+U", "program": "The DFT code, phono3py 4.13 and FourPhonon 1.3, with our own scripts for the force constants", "known_error": "Our test against measurement left out runs that failed such a check."}, "notes": ["The forces are those of the antiferromagnetic state that was calculated, at 0 K. Heat that the spins carry is left out, and so is their scattering of phonons. That scattering would lower the lattice's part, above all where the spins are disordered. In our test at 300 K, MnF₂, MnO and MnTe, and NiO and Fe₂O₃ with a U, came out at 0.7 to 1.4 times their measured conductivities, but Cr₂O₃ at 3.4 times.", "The crystal is taken as perfectly ordered, and any mixing of its elements on one kind of site, as in a solid solution, would usually lower the conductivity, and greatly if their masses differ widely.", "An element's sites are numbered in the order in which the structure lists them.", "Wavevectors q are in the reciprocal axes of the conventional cell.", "The remaining notes are on the crystal's structure and ground state.", "In our tests on oxides, the gap in r²SCAN with a U missed measured ones by 0.5 eV on average, and was about as often too wide as too narrow.", "r²SCAN+U can choose the wrong magnetic order, or give one to a crystal that really has none.", "With a U, an order of the d orbitals can distort a crystal far more than it really does."], "caution": "Some of these results are doubtful; see the notes after them.", "values": {"conductivity_W_per_m_K": null}, "structure": {"cell": {"a": 5.672, "b": 9.836, "c": 8.81}, "sites": [["Mn", "4a", 0, 0.1667, 0], ["Mn", "8b", 0.2478, 0.4148, 0.0019], ["V", "4a", 0, 0.3347, 0.7199], ["O", "4a", 0, 0.0015, 0.3967], ["O", "4a", 0, 0.169, 0.6137], ["O", "4a", 0, 0.3316, 0.1114], ["O", "4a", 0, 0.4789, 0.8781], ["O", "8b", 0.2192, 0.26, 0.8765], ["O", "8b", 0.2481, 0.4169, 0.6141]], "relaxed_in": "r²SCAN+U (U = 1.7 eV on Mn and 1 eV on V)", "starting_structure": "a calculated one from the Materials Project"}, "ground_state": {"method": "r²SCAN+U", "program": "dft", "energy_above_hull_meV_per_atom": 75, "magnetic_order": "antiferromagnetic"}, "notes_on_the_results": {"notes": ["The conductivity isn't settled, since the fitted force constants miss the cubic forces by 26.0%, where the limit is 25%. That is a failure of the fit, which in a magnet or a metal can come of the electrons changing their state as the atoms move.", "The solution itself came to 18.3 W/(m K), as a mean over directions. That and the figures below may be far off, and count as no values. The force constants were fitted to the forces in 36 randomly displaced supercells, with Born charges found by perturbation theory with PBEsol+U, on the crystal as relaxed in that, with a U of 3.9 eV on Mn and 2.4 eV on V.", "By direction, the solution came to 20.9 W/(m K) along a, 18.1 along b and 15.9 along c.", "The heat capacity is 2.85 MJ/(m³ K). In displacements as large as classical thermal motion's, the cubic forces are 13% of the harmonic ones. The strongest bonds set that figure, which says little of a loosely held atom. Over all the modes, most of which carry little heat, the phonons' widths are on average 0.8% of their frequencies. Four-phonon collisions make 3% of the scattering of those that carry the heat.", "Half of the heat is carried by phonons below 82 cm⁻¹, and nine tenths below 161, in a spectrum that reaches 708. Half is carried by free paths of over 110 nm, in modes that hold 0.67% of the heat capacity. Half is carried by phonons that are faster than 4.0 km/s, and half by those that live longer than 21 ps. These medians follow whichever modes still carry the heat, so more scattering can raise them.", "By frequency, 16% of the heat is carried below 50 cm⁻¹, and from there, in steps of 25 cm⁻¹, the shares are 28, 22, 14, 7, 5, 2 and 1%, with 5% above 225. By branch, counted from the lowest at each wavevector, the first 6 carry 26, 27, 22, 7, 8 and 2%, and the other 66 together 8%.", "These are the 8 modes with the largest shares of the heat on this mesh of 210 wavevectors, each with its number of equivalent wavevectors, its frequency, speed and lifetime, and their joint share: branch 3 at q = (1/7, 0, 0), ×2, 67 cm⁻¹, 7.8 km/s, 56 ps, 5.0%; branch 3 at q = (0, 0, 1/5), ×2, 53 cm⁻¹, 6.9 km/s, 78 ps, 4.7%; branch 1 at q = (1/7, 0, 1/5), ×4, 47 cm⁻¹, 4.1 km/s, 93 ps, 3.9%; branch 3 at q = (0, 1/3, 0), ×2, 88 cm⁻¹, 7.4 km/s, 26 ps, 3.0%; branch 2 at q = (1/7, 1/3, 1/5), ×8, 71 cm⁻¹, 4.4 km/s, 28 ps, 3.0%; branch 1 at q = (0, 1/3, 1/5), ×4, 54 cm⁻¹, 3.8 km/s, 58 ps, 2.7%; branch 2 at q = (1/7, 1/3, 0), ×4, 65 cm⁻¹, 4.5 km/s, 42 ps, 2.7%; branch 3 at q = (0, 1/3, 1/5), ×4, 100 cm⁻¹, 7.0 km/s, 18 ps, 2.7%. The modes nearest Γ also stand for the longer waves that the mesh misses, so their shares, and those of the lowest frequencies, depend on the mesh.", "It would be 3% higher without four-phonon scattering, the same with one isotope of each element, and the same by relaxation times, which treat every collision as resisting the flow. Tunnelling between modes gives 2% of it, or 0.37 W/(m K), which is left out of the shares of the heat above. Our own correction for the longest sound waves, which phono3py's mesh samples poorly, gives 18% of the conductivity. In grains of 100 nm, whose walls scatter every phonon, it is 9.00 W/(m K), or 49% as much. That includes 0.37 W/(m K) of tunnelling, which was calculated again with the walls' scattering added to the modes' widths. Of the heat in those grains, tunnelling aside, half is carried below 105 cm⁻¹ and nine tenths below 222, and the lowest three branches carry 60%. With tunnelling, the conductivity within such a grain is 10.5 W/(m K) along a, 9.21 along b and 7.27 along c.", "By the fitted force constants, the lowest optical mode at Γ is 95 cm⁻¹, moving the atoms mostly along a, with 56% of its kinetic energy on Mn (35% on Mn2 and 21% on Mn1), 23% on O and 21% on V; and the lowest mode of the waves that double the cell, at q = (0, 0, 1/2), is 60 cm⁻¹, moving the atoms mostly along a, with 50% of its kinetic energy on Mn (33% on Mn2 and 17% on Mn1), 33% on O and 17% on V. A mode can be low because its atoms are heavy, so these shares needn't show which atom is held most loosely.", "A separate calculation of its harmonic spectrum, by frozen waves, found no imaginary mode at its own wavevectors.", "The remaining notes are on the crystal's structure and ground state.", "The crystal's structure is within 0.1 Å of space group P6_3mc.", "The crystal's relaxation began in space group P6_3mc with 24 atoms in the primitive cell, and didn't keep that symmetry.", "Learned potentials relaxed some other structures of this formula and put them higher, and DFT didn't calculate them, so one may still be lower."]}, "run_times": {"this_property": ["Drawing of randomly displaced supercells: 4 s on 4 vCPUs (AMD EPYC).", "r²SCAN+U single point, 39 runs (spin-polarised): from 3.4 min (144 atoms, 2×2×2 k-mesh) to 36 min (240 atoms, 9 k-points) on 16 vCPUs, summing to 7.6 h.", "r²SCAN+U single point (240 atoms, 9 k-points, spin-polarised): 20 min on 32 vCPUs (Intel Xeon).", "PBEsol+U single point, 2 runs (48 atoms, 24 k-points, spin-polarised): 46 to 50 s each on 4 vCPUs (Intel Xeon).", "PBEsol+U single point, 2 runs (48 atoms, spin-polarised): 25 s (96 k-points) and 68 s (90 k-points) on 16 vCPUs (Intel Xeon).", "PBEsol+U search for the lowest filling of the orbitals (48 atoms, 8 k-points, spin-polarised, light settings): 1.9 min on 16 vCPUs (Intel Xeon).", "PBEsol+U relaxation (48 atoms, 54 k-points, spin-polarised, 6 steps): 55 s on 16 vCPUs (Intel Xeon).", "PBEsol+U single point with band energies, 2 runs (48 atoms, 90 k-points, spin-polarised): 81 s (bands at 23 k-points) and 1.9 min (bands at 69 k-points) on 16 vCPUs (Intel Xeon).", "PBEsol+U DFPT permittivity and Born charges with their ground state (48 atoms, 90 k-points, further k-points of its own for the field's response, spin-polarised): 5.4 min on 16 vCPUs (Intel Xeon).", "phono3py and FourPhonon, phonon Boltzmann transport with three-phonon scattering and randomly sampled four-phonon processes, after a fit of force constants to given forces (24 atoms, 210 three-phonon q-points): 6.0 min on 16 vCPUs (Intel Xeon).", "Together these used 138 vCPU-hours."]}}